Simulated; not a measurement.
{"formula": "Ag2PSe3", "space_group": "P2_12_12_1", "property": "self-trapping of a carrier as a small polaron", "of": {"carrier": "hole"}, "method": {"name": "r²SCAN supercell at one k-point, searched from several distortions in PBEsol, with the carrier's self-interaction avoided by taking its energy from an orbital of the distorted, neutral cell and its forces from a run with a twentieth of it", "program": "VASP 6.6.1, with our DFT code for the permittivities", "known_error": "In 34 cases in oxides and halides, of which only three were free holes, it agreed with measurement on whether a carrier traps itself."}, "notes": ["Only a few of the crystal's bonds and sites were distorted, so a trap elsewhere isn't ruled out.", "The remaining notes are on the crystal's structure and ground state.", "r²SCAN puts Cu's and Ag's filled d levels too high, so such a compound's gap is typically 0.6 to 1.1 eV too narrow, and can close."], "structure": {"cell": {"a": 6.583, "b": 11.653, "c": 14.475}, "sites": [["Ag", "4a", 0.0325, 0.1966, 0.1094], ["Ag", "4a", 0.081, 0.3834, 0.6256], ["Ag", "4a", 0.0884, 0.6391, 0.6122], ["Ag", "4a", 0.2279, 0.2883, 0.3715], ["P", "4a", 0.07, 0.0049, 0.4558], ["P", "4a", 0.1112, 0.9707, 0.2991], ["Se", "4a", 0.0831, 0.6753, 0.0367], ["Se", "4a", 0.1103, 0.363, 0.9859], ["Se", "4a", 0.1288, 0.9868, 0.0187], ["Se", "4a", 0.1937, 0.4725, 0.2616], ["Se", "4a", 0.2051, 0.8831, 0.745], ["Se", "4a", 0.2364, 0.1962, 0.7867]], "relaxed_in": "r²SCAN", "starting_structure": "a measured one from the Crystallography Open Database"}, "values": {"trapping_energy_eV": 0.0}, "ground_state": {"method": "r²SCAN", "program": "our DFT code", "energy_above_hull_meV_per_atom": 0, "magnetic_order": "none"}, "notes_on_the_results": {"notes": ["The supercell has 96 atoms, and its images lie 13.2 Å apart. In that cell, at one mean-value k-point, away from Γ, VASP relaxed six starting distortions with PBEsol, in which none bound the hole, and then the likeliest of them with r²SCAN. In r²SCAN, at that k-point, the undistorted cell's highest filled orbital is 61% on Se and 39% on Ag, counting only what lies within spheres about the atoms.", "No self-trapped hole was found. From the likeliest starting structure it spread too far to count as localised in both functionals, even when the forces that it exerts on the atoms were artificially increased. So the trapping energy is given as 0. A large polaron, wider than the cell, isn't ruled out.", "A starting distortion around a single atom was calculated for Ag and Se, and for no other element. A lower state may have been missed, since the starting structures covered one of the four sites of Ag and two of the six sites of Se."]}, "run_times": {"this_property": ["Our DFT code, r²SCAN single point (48 atoms, 8 k-points): 75 s on 4 vCPUs (AMD EPYC).", "Our DFT code, r²SCAN DFPT Γ-point phonons, permittivity and Born charges with their ground state (48 atoms, 24 k-points, further k-points of its own for the field's response): 25 min on 16 vCPUs (AMD EPYC).", "pydefect, finite-size charge corrections: 4 s on 4 vCPUs (AMD EPYC)."]}}